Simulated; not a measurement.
{"formula": "Sc2Mg2Tc", "space_group": "I4/mmm", "property": "Bader charges", "method": {"name": "r²SCAN, with Bader's analysis of the density", "program": "our DFT code", "known_error": "In our tests on over 100 crystals, our DFT code's and VASP's mean charges of an element differed by 0.01 e in the median, and by about 0.3 e at most, in perchlorates, where our DFT code's match a calculation with all the electrons."}, "notes": ["A Bader charge is not an oxidation state: in a salt it's usually smaller, and in an alloy it also counts how the atoms share the space.", "Our own script averages the atoms' charges, and gives any maximum of the density on a bond between two like atoms of a non-metal or metalloid to those atoms.", "Electrons between the atoms, as in an electride, count as an atom's unless the density has a maximum there."], "structure": {"cell": {"a": 3.327, "c": 18.842}, "sites": [["Sc", "4e", 0, 0, 0.4216], ["Mg", "4e", 0, 0, 0.1969], ["Tc", "2a", 0, 0, 0]], "relaxed_in": "r²SCAN", "starting_structure": "a calculated one from the Alexandria database"}, "values": {"mean_charges_e": {"Sc": 1.29, "Mg": -0.02, "Tc": -2.53}, "mean_basin_volumes_Å3": {"Sc": 13.1, "Mg": 22.6, "Tc": 32.8}}, "ground_state": {"method": "r²SCAN", "program": "our DFT code", "energy_above_hull_meV_per_atom": 0, "magnetic_order": "none"}, "run_times": {"this_property": ["Our DFT code, r²SCAN single point with Bader charges (5 atoms, 1,125 k-points): 11 s on 4 vCPUs (AMD EPYC)."]}}